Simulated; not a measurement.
{"material": "amorphous Si₈₉Ca₁₁ oxide", "family": "silicate glasses and oxynitrides", "design": {"base": "Si", "second": "Ca", "second_percent": 11, "third": null, "third_percent": 0, "fourth": null, "fourth_percent": 0, "nitrogen": 0}, "nominal_atomic_percent": {"Ca": 3.81, "O": 65.4, "Si": 30.8}, "method": "One cell of this glass, which learned potentials quenched from the melt and DFT then relaxed. One cell's values scatter about the glass's. Springs kept the hot anions from pairing. So fast a quench leaves more disorder than a real glass has, and the composition may really crystallise or unmix. VASP then calculated the cells in r²SCAN+rVV10 at one k-point, without spin. A cell counts as relaxed if no force is over 0.15 eV/Å. A learned potential proposes how the ions follow a strain or a field, and directions in which it slides are pinned. That can leave one cell's modulus a fifth too high. The moduli are Voigt's averages, an upper bound. Neighbours are counted within 1.32 times the cation's usual distance to its three nearest anions, and their means are over the cations. The mean bond length averages each kind of bond's median. The formation energy is from the elements' crystals and molecules, whose runs had their own cutoff and k-meshes, with no correction. The electrons' responses are plain r²SCAN's. The spectrum is of independent electrons on a finer mesh, with the empty bands raised by HSE06's shift. Tauc's line is fitted where α is 30,000 to 200,000 per cm, and no gap is given where it ends well below the cells' lowest transitions. The index is at 633 nm, from ε∞ in a finite field, with that spectrum's dispersion.", "check_against_measurements": {"summary": "Against measurements on dense films and bulk glasses of oxides and oxynitrides, this method's mean error, and its root-mean-square error in a change, were: density 1% low and 5% (45 cases); Young's modulus 18% low and 21% (29 cases); index 1% high and 3% (34 cases); dielectric constant κ 3% low and 37% (76 cases); Tauc gap 13% low and 23% (31 cases, and 1 with no value). Over amorphous materials of all sorts, they were 1% high and 2% for 50 bond lengths, and 1% high and 13% for 53 coordination numbers. No formation energy or thermal conductivity was compared.", "properties": {"density": {"bar": "met", "least_change_taken_as_resolved": "12%"}, "Young's modulus": {"bar": "missed, with an error in a change of 21% (23% among films), against a bar of 11% and 64% for predicting no change", "least_change_taken_as_resolved": "26%"}, "refractive index": {"bar": "missed, with an error in a change of 4.1% among films, against a bar of 3.5% and 19% for predicting no change", "least_change_taken_as_resolved": "7%"}, "dielectric constant κ": {"bar": "missed, with an error in a change of 37% (45% among films), against a bar of 15% and 90% for predicting no change", "least_change_taken_as_resolved": "57%"}, "Tauc gap": {"bar": "missed, with an error in a change of 23%, against a bar of 9% and 39% for predicting no change", "least_change_taken_as_resolved": "26%"}, "mean bond length": {"bar": "missed, with an error in a change of 2.7% among films, against a bar of 2% and 22% for predicting no change", "least_change_taken_as_resolved": "4%"}, "mean coordination number": {"bar": "missed, with an error in a change of 13% (15% among films), against a bar of 10% and 69% for predicting no change", "least_change_taken_as_resolved": "17%"}}}, "atoms_in_the_cell": {"Ca": 4, "O": 66, "Si": 31}, "density_g_per_cm3": 2.283, "youngs_modulus_gpa": 61.455, "mean_coordination": 4.114, "mean_bond_length_angstrom": 1.723, "formation_energy_ev_per_atom": -3.003, "bulk_modulus_gpa": 35.143, "shear_modulus_gpa": 25.425, "failures": [], "structure_from_the_learned_potential": {"cubic_cell_side_angstrom": 11.491, "positions_angstrom": {"Ca": [[4.479, 3.747, 6.976], [10.575, 10.071, 5.47], [3.783, 6.095, 1.264], [5.153, 0.415, 7.08]], "O": [[2.515, 0.117, 0.678], [1.956, 11.256, 3.242], [5.67, 0.469, 2.081], [0.203, 5.481, 7.569], [3.178, 9.047, 5.18], [8.253, 7.881, 2.343], [10.152, 3.547, 4.007], [9.899, 2.502, 8.479], [5.188, 7.012, 5.953], [9.449, 9.915, 0.865], [3.88, 1.845, 8.157], [8.497, 6.57, 7.65], [10.799, 7.818, 1.986], [7.616, 3.14, 4.257], [10.823, 0.679, 6.806], [10.854, 4.526, 9.881], [1.268, 1.922, 8.0], [1.527, 0.629, 5.615], [1.231, 4.047, 3.474], [6.924, 2.404, 0.751], [10.688, 7.717, 6.62], [10.569, 7.09, 9.221], [8.569, 1.711, 6.304], [2.944, 2.183, 3.937], [3.498, 6.744, 3.979], [4.354, 2.004, 0.37], [8.5, 10.331, 5.8], [1.192, 8.134, 3.721], [11.479, 0.195, 1.542], [6.34, 9.624, 1.057], [0.429, 3.019, 5.793], [3.718, 4.291, 2.403], [4.834, 4.617, 5.043], [5.185, 9.492, 10.218], [1.543, 6.146, 9.692], [6.145, 5.37, 7.869], [1.308, 9.425, 1.452], [9.264, 2.73, 11.029], [4.071, 10.079, 7.803], [3.967, 0.017, 4.975], [6.621, 10.316, 8.128], [8.754, 3.709, 1.909], [5.729, 7.902, 8.335], [8.286, 4.433, 9.199], [8.833, 0.148, 8.517], [1.763, 6.815, 1.433], [2.701, 4.008, 8.748], [8.476, 5.635, 3.716], [9.139, 9.084, 8.206], [6.177, 0.28, 11.007], [3.712, 6.14, 8.007], [6.032, 6.577, 3.441], [1.991, 2.518, 1.5], [4.716, 9.727, 3.153], [7.816, 9.867, 10.305], [7.24, 10.3, 3.443], [7.736, 8.035, 4.819], [1.71, 7.107, 6.025], [9.026, 1.012, 1.597], [3.963, 5.573, 10.635], [11.32, 5.563, 5.05], [6.086, 2.348, 6.378], [9.968, 10.14, 3.13], [8.052, 4.226, 6.557], [5.831, 9.836, 5.527], [2.201, 1.996, 10.382]], "Si": [[2.596, 0.701, 4.387], [0.078, 5.792, 9.166], [2.415, 7.709, 4.691], [9.685, 7.604, 7.963], [0.946, 7.956, 2.079], [5.243, 9.425, 8.585], [7.762, 5.143, 7.837], [7.373, 9.639, 4.951], [2.566, 2.382, 8.865], [7.611, 6.992, 3.576], [7.488, 2.85, 5.855], [1.46, 10.984, 1.717], [8.714, 4.043, 3.487], [8.119, 10.216, 8.752], [8.519, 2.446, 0.944], [5.754, 1.314, 0.688], [9.461, 1.264, 7.545], [2.556, 3.348, 2.811], [3.027, 5.496, 9.397], [4.412, 9.947, 4.739], [9.576, 3.547, 9.671], [5.167, 6.662, 7.528], [4.901, 6.103, 4.595], [0.67, 1.627, 6.562], [5.998, 10.415, 2.421], [2.767, 1.697, 0.357], [0.076, 4.033, 4.567], [0.261, 6.462, 6.296], [6.392, 10.168, 11.028], [9.553, 8.809, 2.079], [9.965, 11.198, 1.761]]}}, "structure_relaxed_by_dft": {"cubic_cell_side_angstrom": 11.492, "positions_angstrom": {"Ca": [[4.46, 3.754, 6.98], [10.601, 10.078, 5.45], [3.803, 6.095, 1.247], [5.159, 0.424, 7.076]], "O": [[2.515, 0.129, 0.689], [1.961, 11.256, 3.253], [5.669, 0.466, 2.084], [0.214, 5.484, 7.571], [3.184, 9.052, 5.198], [8.256, 7.874, 2.342], [10.148, 3.544, 4.018], [9.899, 2.501, 8.47], [5.181, 7.024, 5.946], [9.461, 9.904, 0.857], [3.876, 1.84, 8.155], [8.506, 6.564, 7.638], [10.811, 7.808, 1.996], [7.609, 3.122, 4.251], [10.819, 0.688, 6.787], [10.852, 4.524, 9.874], [1.263, 1.91, 8.009], [1.533, 0.654, 5.612], [1.24, 4.045, 3.498], [6.925, 2.408, 0.748], [10.693, 7.72, 6.618], [10.577, 7.096, 9.218], [8.549, 1.704, 6.308], [2.964, 2.188, 3.934], [3.497, 6.762, 3.972], [4.354, 2.015, 0.377], [8.529, 10.326, 5.796], [1.19, 8.153, 3.734], [11.482, 0.187, 1.555], [6.333, 9.622, 1.058], [0.42, 3.037, 5.812], [3.73, 4.317, 2.422], [4.819, 4.628, 5.056], [5.173, 9.499, 10.211], [1.548, 6.139, 9.7], [6.147, 5.379, 7.861], [1.324, 9.42, 1.463], [9.261, 2.727, 11.023], [4.063, 10.091, 7.786], [3.976, 0.021, 4.979], [6.615, 10.325, 8.13], [8.761, 3.703, 1.91], [5.716, 7.909, 8.332], [8.279, 4.424, 9.191], [8.843, 0.142, 8.518], [1.782, 6.805, 1.454], [2.693, 4.004, 8.74], [8.466, 5.625, 3.724], [9.124, 9.076, 8.205], [6.166, 0.282, 11.014], [3.708, 6.135, 8.002], [6.03, 6.584, 3.443], [1.998, 2.538, 1.51], [4.718, 9.721, 3.163], [7.808, 9.873, 10.308], [7.246, 10.295, 3.445], [7.742, 8.034, 4.821], [1.721, 7.092, 6.026], [9.024, 1.004, 1.591], [3.98, 5.551, 10.625], [11.31, 5.573, 5.049], [6.073, 2.365, 6.392], [9.966, 10.132, 3.127], [8.051, 4.227, 6.542], [5.846, 9.84, 5.534], [2.204, 2.005, 10.389]], "Si": [[2.608, 0.708, 4.388], [0.08, 5.793, 9.171], [2.416, 7.722, 4.697], [9.687, 7.606, 7.96], [0.958, 7.952, 2.088], [5.23, 9.435, 8.578], [7.763, 5.141, 7.827], [7.39, 9.641, 4.955], [2.562, 2.377, 8.868], [7.612, 6.99, 3.577], [7.478, 2.847, 5.851], [1.465, 10.982, 1.725], [8.709, 4.035, 3.488], [8.115, 10.216, 8.753], [8.523, 2.443, 0.941], [5.753, 1.32, 0.695], [9.457, 1.259, 7.54], [2.567, 3.365, 2.822], [3.028, 5.488, 9.393], [4.422, 9.947, 4.753], [9.573, 3.544, 9.666], [5.162, 6.666, 7.521], [4.894, 6.111, 4.587], [0.665, 1.638, 6.565], [5.999, 10.411, 2.426], [2.767, 1.708, 0.366], [0.068, 4.04, 4.574], [0.263, 6.465, 6.297], [6.382, 10.168, 11.029], [9.561, 8.796, 2.073], [9.964, 11.19, 1.758]]}}, "run_times": ["melt and quench on the learned potential PET-MAD-S 1.6 (with VASP's single points, to correct its pressure), 6 runs (99 to 101 atoms): 4,015 to 10,572 s each on 4 vCPUs (AMD EPYC).", "r²SCAN+rVV10 relaxation in VASP, 6 runs (99 to 101 atoms): 356 to 1,188 s each on 16 vCPUs (AMD EPYC, Intel Xeon).", "r²SCAN response to a field in VASP, 4 runs (99 to 101 atoms): 889 to 4,479 s each on 16 vCPUs (AMD EPYC, Intel Xeon).", "r²SCAN+rVV10 force constants in VASP, 4 runs (99 to 101 atoms): 404 to 680 s each on 16 vCPUs (AMD EPYC, Intel Xeon).", "r²SCAN+rVV10 elastic constants in VASP, 6 runs (99 to 101 atoms): 658 to 1,236 s each on 16 vCPUs (AMD EPYC, Intel Xeon).", "HSE06 levels in VASP, 4 runs (99 to 101 atoms): 158 to 187 s each on 16 vCPUs (AMD EPYC, Intel Xeon).", "r²SCAN optical spectrum in VASP, 4 runs (99 to 101 atoms): 426 to 767 s each on 16 vCPUs (AMD EPYC, Intel Xeon)."]}